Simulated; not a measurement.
{"formula": "C14H16Cl2N4O4", "space_group": "C2/c", "property": "refractive index and optical absorption", "method": {"name": "r²SCAN+rVV10 by independent particles, moved to HSE06's gap, without excitons, local fields, phonons or spin–orbit coupling", "program": "dft", "known_error": "In our tests on three crystals of molecules or rare-gas atoms the refractive index was 6 to 9% too high, partly because their relaxed cells are denser than the measured ones."}, "notes": ["Local fields, which are strong in a molecule or a molecular ion, would lower the index most along its bonds, and can halve the birefringence, though they hardly changed a carbonate's.", "The onsets rest on HSE06's gap, which is too narrow in such crystals, and leave out excitons, which lower a real edge and so take back much of that error, or reverse it. In our two tests, that gap lay 0.3 and 0.4 eV above the measured edge of absorption.", "Coordinates of k are in the reciprocal axes of the conventional cell.", "The remaining notes are on the crystal's structure and ground state.", "In a crystal of molecules, the gap in r²SCAN+rVV10 was typically 35 to 45% narrower than by G₀W₀ in our tests."], "values": {"refractive_index_at_long_wavelengths": 1.76, "electronic_permittivity": 3.1, "refractive_index_at_589_nm": 1.81, "refractive_index_at_589_nm_by_polarisation": {"nearly perpendicular to the bc plane": 1.68, "along b": 1.76, "at 4° from c": 1.97}, "birefringence_at_long_wavelengths": 0.242, "birefringence_at_589_nm": 0.283, "abbe_number": 21, "onset_of_direct_absorption_at_1_per_μm_eV": 4.06, "onset_above_band_gap_eV": 0.06, "onset_of_direct_absorption_at_10_per_μm_eV": 4.11, "direct_absorption_at_589_nm_per_μm": 0, "efficiency_of_an_ideal_solar_cell_0.5_μm_thick_by_direct_absorption_percent": 0.0}, "structure": {"cell": {"a": 21.299, "b": 4.828, "c": 17.74, "beta": 121.92}, "sites": [["C", "8f", 0.0023, 0.0114, 0.2096], ["C", "8f", 0.0627, 0.2211, 0.6511], ["C", "8f", 0.0943, 0.4276, 0.5156], ["C", "8f", 0.1155, 0.4563, 0.9607], ["C", "8f", 0.1253, 0.4705, 0.1022], ["C", "8f", 0.1655, 0.2407, 0.9904], ["C", "8f", 0.1764, 0.255, 0.1293], ["H", "8f", 0.0301, 0.2001, 0.2088], ["H", "8f", 0.0526, 0.0012, 0.3506], ["H", "8f", 0.0542, 0.2608, 0.4919], ["H", "8f", 0.0932, 0.4678, 0.3939], ["H", "8f", 0.1293, 0.4495, 0.221], ["H", "8f", 0.183, 0.1355, 0.9505], ["H", "8f", 0.2027, 0.1648, 0.1952], ["H", "8f", 0.2333, -0.0118, 0.0982], ["O", "8f", 0.0411, 0.0466, 0.5934], ["O", "8f", 0.0448, 0.226, 0.7133], ["N", "8f", 0.1077, 0.4396, 0.6628], ["N", "8f", 0.1937, 0.1484, 0.0735], ["Cl", "8f", 0.1884, 0.2042, 0.3392]], "relaxed_in": "r²SCAN+rVV10", "starting_structure": "a measured one from the Crystallography Open Database"}, "ground_state": {"method": "r²SCAN+rVV10", "program": "dft", "energy_above_hull_meV_per_atom": 211, "magnetic_order": "none"}, "notes_on_the_results": {"notes": ["Every transition is moved up by 0.85 eV, which makes the least direct gap 4.06 eV, as in HSE06. The band gap in HSE06 is 4.00 eV, and without phonons nothing is absorbed between the two.", "The transition across r²SCAN+rVV10's least direct gap, at the zone-boundary point k = (0.5, 0.5, −0.5), is forbidden or nearly so: its Kane energy 2|p|²/m is under 0.01 eV. The first transition at that point whose mean Kane energy is 1 eV or more lies 1.17 eV higher. But absorption is strong just above that gap, so the transition across the least direct gap doesn't describe the edge.", "Some polarisation reaches 1 per μm at 4.06 eV, and at 4.25 eV all of them do, a spread of 0.18 eV. The first polarisation lies at 12° from c and the last at 13° from a, 83° apart.", "Up to 11 eV, the mean ε₂, smoothed by 0.1 eV, has 6 peaks, of which the lowest in energy and the most prominent are 2.1 at 4.3 eV, 2.8 at 5.1 eV, 2.5 at 7.1 eV and 2.3 at 8.7 eV.", "The remaining notes are on the crystal's structure and ground state.", "Its volume ends 5% smaller than in the measured structure from which it began. The calculation leaves out thermal and zero-point expansion."]}, "run_times": {"this_property": ["HSE06 single point with band energies (80 atoms, 12 k-points, bands at 4 k-points): 49 s on 32 vCPUs (Intel Xeon).", "r²SCAN+rVV10 single point with independent-particle optics (80 atoms, 36 k-points, 320 bands, k·p interpolation between the k-points): 69 s on 16 vCPUs (Intel Xeon).", "r²SCAN+rVV10 single point with independent-particle optics (80 atoms, 36 k-points, 1 k-point for the optics, 111 empty bands): 57 s on 16 vCPUs (Intel Xeon).", "Together these used 60 vCPU-minutes."]}}